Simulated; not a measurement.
{"fragment": "Ir(Me-amd)(CO)2", "formula": "IrC6H9N2O2", "covered_by": "CO*, 9 in the cell, or 5.6 a nm²", "abbreviations": {"Me-amd": "N,N'-dimethylacetamidinate, C4H9N2"}, "face": "Ir(111)", "about": "Part of a network of reactions for the thermal atomic layer deposition of Ir on itself. The slab was cut from the crystal at rev-vdW-DF2's lattice (a = 3.859 Å), and is 11.1 Å thick, with its lowest 67% of atoms held. In rev-vdW-DF2's tests of this slab with Cl, CO and an adatom, a finer k-mesh than the energies' moved an energy of adsorption by up to 0.02 eV (1.0%), a wider cell (where the site was the same) by 0.05 eV (2.3%), and more held layers by 0.06 eV (2.9%), where the percentages are of those energies' mean size.", "method": "Plane-wave PAW DFT in our DFT code. rev-vdW-DF2 made the structures and vibrations, from starts that learned potentials proposed, and r²SCAN+rVV10, optB88-vdW and RPBE are single points on those structures. optB88-vdW is close kin to rev-vdW-DF2, so their agreement shows little. RPBE has no dispersion, so it binds large fragments too weakly, to the slab and to each other. A star marks what is adsorbed. Energies are electronic, with no zero-point energy unless they say so. PET-MAD ran with D3 dispersion. The slab is Ir150, with its lowest 100 atoms held, in a cell of 1.61 nm² by 35 Å, with a dipole correction. Its k-mesh is 2×2 shifted for structures and 3×3 shifted for energies, which are extrapolated from a Gaussian smearing of 0.2 eV. Each energy had a search for lower electronic states. rev-vdW-DF2's also tested for a magnet, and the other methods have spin only where it found one. In a bond or a structure the slab's atoms are marked (s) and the layer's (l), and z is from the slab's highest atom under the layer alone. Atoms count as bonded within 1.22 times the sum of their covalent radii plus 0.1 Å, and hollows of different stacking aren't told apart. Wavenumbers are with the slab held still, so by the reduced mass the stretch of a bond to one of its atoms is too low, by up to about half where that atom is much the lighter. The layer is held still too, so the stretch of a heavy atom's bond to one of its light atoms can be several times too low. The layer's copies are spectators, and whatever the equation names is added to them. Every structure has that same count, which stay whole on the slab but are arranged anew, and its energy is taken against the layer alone, as its own search arranged it, which needn't be the lowest way. What is added can squeeze the spectators into the rest of a small cell, which can cost more than on a wide face at this coverage. Only a metal atom that is added, bare or in a complex, may bond to spectators, and not if one of its ligands is their like. Any other bond to one counts as another species, and so as another step. Whether such a layer would form, or last at a process's temperature, isn't tested here.", "the_layer_alone_in_rev-vdW-DF2": {"copies_by_their_bonds": {"C to 1 Ir": 9}}, "known_errors": ["Against 9 binding energies of H, O and small molecules on Ru, Rh and Ir, derived from measurements, the mean absolute error was 0.33 eV (29% of the mean size) in rev-vdW-DF2, 0.49 (43%) in r²SCAN+rVV10, 0.33 (29%) in optB88-vdW and 0.29 (25%) in RPBE. In rev-vdW-DF2, all of them were too strong. RPBE's error is mostly that of NH₃ and two alkanes, which it binds too weakly or not at all. In rev-vdW-DF2, 7 differences between them of over 0.2 eV (0.61 on average) were 25% off, and 100% had the right sign. So rev-vdW-DF2 missed our pass mark (0.2 eV and 25%, with differences under 50% off and 85% right in sign). Trends between faces are barely tested. No measured case had a halogen, a precursor or a large ligand, or was on Mo or a compound.", "In all 26 whole reactions that were checked against tabulated enthalpies (of metal halides, carbonyls and RuO₄), all four methods put the way from the gaseous precursor to the film too far uphill, by a mean 1.6 to 1.9 eV a molecule (47% to 57% of the mean size). Their spread doesn't show this error, and how it's shared among the steps is unknown.", "That check is of clean faces. Among spectators only two values were checked, water's binding among O on Ru and CO's barrier to burning among O on Rh (with 0.44 of a layer, against the measured 0.5), and the mean absolute error was 0.18 eV (20% of the mean size) in rev-vdW-DF2, 0.33 (37%) in r²SCAN+rVV10, 0.18 (21%) in optB88-vdW and 0.27 (30%) in RPBE. These are too few for a pass.", "A lower arrangement may exist. A fragment that is no step's reactant has seldom had such a start.", "Of 161 random states and tops on covered faces, a search twice as long from another seed found one lower by over 0.1 eV for 29 (18%), by 1.12 eV at most, and only a higher one for 25. It found one for 1 of the 2 that had none.", "In 14 random cases with no spin in the narrower cells, VASP's r²SCAN+rVV10 gave the saddles' heights over their two ends within 0.008 eV of this program's on average (1.0% of their mean size), and 0.04 eV at worst."], "search": "The learned potential PET-MAD relaxed 56 starts, and then 48 changes to the lowest. The starts brought the free molecule down onto the layer or into a hole in it, or took its poses from the clean face, so a lower form may lie behind a barrier. Another learned potential relaxed the lowest again. DFT relaxed 5 of the proposed structures.", "reaction": "Ir(Me-amd)(CO)2(g) → Ir(Me-amd)(CO)2*", "its_energy_eV": {"covered": {"rev-vdW-DF2": -2.56, "r²SCAN+rVV10": -3.1, "optB88-vdW": -2.53, "RPBE": 0.65, "range": "3.75 eV, 170% of their mean size (0.57 eV without RPBE)", "signs": "differ, but only by RPBE's"}, "clean": {"rev-vdW-DF2": -3.39, "r²SCAN+rVV10": -3.96, "optB88-vdW": -3.36, "RPBE": -1.46}}, "rise_from_the_clean_face_eV": {"rev-vdW-DF2": 0.83, "r²SCAN+rVV10": 0.86, "optB88-vdW": 0.83, "RPBE": 2.11, "range": "1.28 eV, 111% of their mean size (0.03 eV without RPBE)", "signs": "agree"}, "entrance": "PET-MAD pressed the molecule through the layer onto the slab and lifted it off in several ways, and DFT relaxed only the highest point of the lowest one or two, with the height of its centre held and springs that keep its bonds from stretching far, which can raise it. A point whose layer then moved by over 0.8 Å is passed over, so the easiest way in may be lower. It lay 2.8 Å from the slab, and at -0.62 eV against the free molecule in rev-vdW-DF2. So no clear barrier over the gas was seen, but the potential may hide one further in. The layer moved by up to 0.3 Å in that relaxation, so a point further in may lie higher.", "in_rev-vdW-DF2": {"bonded": "Ir to 3 Ir; N to 1 Ir; C to 1 Ir", "bonded_on_the_clean_face": "Ir to 3 Ir; C to 1 Ir (×2)", "bonds_to_the_slab_Å": {"Ir1–Ir(s)": [2.56, 2.67, 2.77], "N6–Ir(s)": [2.15], "C17–Ir(s)": [2.0]}, "own_bonds_Å": {"Ir1–N6": 2.21, "C2–N6": 1.48, "N6–C7": 1.44, "C7–C8": 1.49, "Ir1–N12": 2.15, "C7–N12": 1.29, "N12–C13": 1.45, "Ir1–C17": 2.07, "C17–O18": 1.18, "Ir1–C19": 1.88, "C19–O20": 1.16}, "bader_charge_e": 0.23, "bader_charges_e": {"Ir1": 0.65, "C2": 0.3, "N6": -0.93, "C7": 0.95, "C8": 0.01, "N12": -1.13, "C13": 0.34, "C17": 0.81, "O18": -1.08, "C19": 0.96, "O20": -1.09}, "work_function_eV": {"the_layer_alone": 6.1, "with_it": 5.36}, "wavenumbers_cm-1": "53 63 68 82 85 88 94 112 116 125 147 185 202 220 254 266 295 318 338 367 400 436 452 475 485 526 543 555 629 772 908 984 1013 1078 1082 1100 1112 1136 1222 1346 1372 1383 1399 1406 1411 1419 1421 1440 1649 1789 1994 2892 2921 2952 2968 2975 2984 3015 3041 3061", "to_the_nearest_spectators_Å": ["H16–O(l) 2.42", "H10–O(l) 2.50", "H4–O(l) 3.11"], "structure_Å": "Ir1 0.00 0.00 1.91; C2 -1.95 2.37 2.76; H3 -1.27 3.08 2.25; H4 -2.97 2.80 2.75; H5 -1.62 2.23 3.80; N6 -1.92 1.09 2.03; C7 -2.51 0.04 2.83; C8 -3.91 0.13 3.32; H9 -3.97 0.85 4.16; H10 -4.29 -0.84 3.66; H11 -4.56 0.51 2.52; N12 -1.60 -0.84 3.08; C13 -1.73 -2.07 3.83; H14 -0.93 -2.10 4.58; H15 -2.71 -2.16 4.32; H16 -1.59 -2.92 3.15; C17 1.47 -1.45 2.00; O18 1.91 -2.14 2.86; C19 0.94 1.07 3.14; O20 1.56 1.76 3.83; Ir(s) -1.04 -1.17 -0.25; Ir(s) 1.69 -1.14 0.04; Ir(s) 0.39 1.26 -0.28; Ir(s) -2.39 1.21 -0.06; O(l) -2.37 -5.08 2.38; O(l) -4.88 -3.16 2.95; O(l) -6.03 3.32 2.94"}, "run_times": ["a search for a fragment's layers with the learned potential PET-MAD (212 atoms): 5,103 s on 16 vCPUs (AMD EPYC).", "anneals by molecular dynamics, and relaxations with a learned potential, and not DFT (168 atoms): 141 s on one shared H100.", "relaxations with a learned potential, and not DFT, 2 runs (168 to 188 atoms): 1 to 2 s each on one shared H100.", "rev-vdW-DF2 relaxation of a slab in our DFT code, 8 runs (168 to 188 atoms): 200 to 2,536 s each on 16 vCPUs (AMD EPYC, Intel Xeon).", "a run of our DFT code that needed more memory, 5 runs (168 to 188 atoms): 259 to 743 s each on 16 vCPUs (AMD EPYC, Intel Xeon).", "rev-vdW-DF2 single point on a slab in our DFT code, with a search for lower electronic states, 4 runs (168 to 188 atoms): 722 to 2,904 s each on 32 vCPUs (AMD EPYC, Intel Xeon).", "a search for a fragment's poses with the learned potential PET-MAD (170 atoms): 3,272 s on 16 vCPUs (AMD EPYC).", "a search for a fragment's poses among spectators with the learned potential PET-MAD (188 atoms): 2,572 s on 16 vCPUs (AMD EPYC).", "rev-vdW-DF2 relaxation of a slab in our DFT code (188 atoms): 755 s on 32 vCPUs (Intel Xeon).", "r²SCAN+rVV10 single point on a slab in our DFT code, with a search for lower electronic states, 3 runs (168 to 188 atoms): 1,087 to 1,913 s each on 16 vCPUs (AMD EPYC, Intel Xeon).", "optB88-vdW single point on a slab in our DFT code, with a search for lower electronic states, 3 runs (168 to 188 atoms): 335 to 475 s each on 16 vCPUs (AMD EPYC, Intel Xeon).", "RPBE single point on a slab in our DFT code, with a search for lower electronic states, 3 runs (168 to 188 atoms): 226 to 420 s each on 16 vCPUs (AMD EPYC, Intel Xeon).", "rev-vdW-DF2 single point on a slab in our DFT code, with a search for lower electronic states (168 atoms): 134 s on 16 vCPUs (AMD EPYC).", "rev-vdW-DF2 force constants of an adsorbate by finite differences in our DFT code, 4 runs (188 atoms): 2,144 to 2,970 s each on 16 vCPUs (AMD EPYC, Intel Xeon).", "rev-vdW-DF2 relaxation with a molecule's height held in our DFT code, with the learned potential PET-MAD choosing the steps, 2 runs (188 atoms): 943 to 1,666 s each on 16 vCPUs (AMD EPYC)."]}